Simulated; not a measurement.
{"formula": "CaPd2F6", "space_group": "C2/c", "property": "Seebeck coefficient against doping and temperature", "of": {"carriers": "holes"}, "method": {"name": "Boltzmann equation at a constant relaxation time, on r²SCAN's bands with spin–orbit coupling", "program": "The DFT code and BoltzTraP2 26.3.1", "known_error": "In our tests on 18 doped crystals with gaps under 1 eV in r²SCAN, it missed 76 measured coefficients by 24 μV/K in the median, and nine in ten by under 100."}, "notes": ["BoltzTraP2 interpolated the bands from 166 k-points that symmetry leaves distinct, and misses further points near the edges by about 1 meV.", "Each mass is that of one parabolic band with as many holes and the same conductivity or Seebeck coefficient. Those are of the holes alone, and count the undoped crystal's own among them.", "While one sign of carrier conducts, the coefficient depends on how the relaxation time changes with energy, and not on its length. The second set of values has scattering in proportion to the density of states, which in doped crystals missed measurements by more, nearly always falling short, and sometimes had the wrong sign.", "The highest power factor is sought among the dopings of 10¹⁷ to 10²¹ per cm³ that give the coefficient the carriers' own sign, and leave the Fermi level within 0.5 eV of the gap.", "Doping only moves the Fermi level in the static crystal's bands, which is crude at 10²¹ per cm³. Phonon drag and polarons are left out, and whether the crystal can be so doped or so heated isn't calculated."], "caution": "Some of these results are doubtful; see the notes after them.", "structure": {"cell": {"a": 12.084, "b": 6.606, "c": 6.889, "beta": 94.35}, "sites": [["Ca", "4e", 0, 0.159, 0.25], ["Pd", "8f", 0.2434, 0.4974, 0.4795], ["F", "8f", 0.0919, 0.4044, 0.4127], ["F", "8f", 0.097, 0.0721, 0.967], ["F", "8f", 0.2476, 0.3513, 0.7327]], "relaxed_in": "r²SCAN", "starting_structure": "a calculated one from the Alexandria database"}, "values": {"net_doping_per_cm3": [1e+18, 1e+19, 1e+20, 1e+21], "seebeck_coefficient_microvolt_per_K": {"300 K": [672, 474, 276, 85], "600 K": [723, 531, 332, 135], "900 K": [239, 507, 362, 163]}, "seebeck_coefficient_with_scattering_by_density_of_states_microvolt_per_K": {"300 K": [667, 469, 271, 81], "600 K": [718, 523, 324, 125], "900 K": [391, 516, 348, 146]}, "seebeck_coefficient_by_axis_microvolt_per_K": {"best conducting": {"300 K": [670, 471, 273, 82], "600 K": [724, 527, 328, 132], "900 K": [585, 547, 360, 162]}, "second": {"300 K": [680, 482, 283, 93], "600 K": [723, 539, 341, 142], "900 K": [-97, 435, 366, 166]}, "third": {"300 K": [656, 458, 265, 109], "600 K": [258, 544, 354, 166], "900 K": [-639, -411, 370, 218]}}, "conductivity_over_relaxation_time_1e18_per_ohm_m_s": {"300 K": [0.011, 0.11, 1.1, 11], "600 K": [0.011, 0.1, 1.0, 10], "900 K": [0.042, 0.11, 0.96, 9.1]}, "conductivity_over_relaxation_time_by_axis_1e18_per_ohm_m_s": {"best conducting": {"300 K": [0.024, 0.24, 2.4, 22], "600 K": [0.022, 0.22, 2.2, 21], "900 K": [0.065, 0.21, 2.0, 19]}, "second": {"300 K": [0.0091, 0.091, 0.91, 9.4], "600 K": [0.0094, 0.093, 0.93, 9.4], "900 K": [0.058, 0.1, 0.88, 8.5]}, "third": {"300 K": [3.1e-05, 0.00031, 0.003, 0.028], "600 K": [4.1e-05, 0.0003, 0.003, 0.032], "900 K": [0.0032, 0.0013, 0.0033, 0.034]}}, "undoped_seebeck_coefficient_microvolt_per_K": {"600 K": 190, "900 K": 130}, "undoped_seebeck_coefficient_with_scattering_by_density_of_states_microvolt_per_K": {"600 K": 431, "900 K": 315}, "undoped_seebeck_coefficient_by_axis_microvolt_per_K": {"best conducting": {"600 K": -289, "900 K": -216}, "second": {"600 K": 799, "900 K": 568}, "third": {"600 K": -916, "900 K": -635}}, "undoped_conductivity_over_relaxation_time_1e18_per_ohm_m_s": {"600 K": 0.0012, "900 K": 0.04}, "undoped_conductivity_over_relaxation_time_by_axis_1e18_per_ohm_m_s": {"best conducting": {"600 K": 0.0017, "900 K": 0.06}, "second": {"600 K": 0.0016, "900 K": 0.055}, "third": {"600 K": 0.00016, "900 K": 0.0039}}, "undoped_carriers_of_each_sign_per_cm3": {"600 K": 6.7e+16, "900 K": 2.5e+18}, "fermi_level_below_the_valence_band_top_eV": {"300 K": [-0.15, -0.09, -0.03, 0.08], "600 K": [-0.34, -0.22, -0.09, 0.06], "900 K": [-0.45, -0.36, -0.18, 0.03]}, "conductivity_mass_in_electron_masses": {"300 K": [2.6, 2.6, 2.6, 2.7], "600 K": [2.7, 2.7, 2.7, 2.8], "900 K": [2.9, 2.9, 2.9, 3.1]}, "seebeck_mass_in_electron_masses": {"300 K": [4.0, 4.0, 3.9, 3.0], "600 K": [3.1, 3.1, 3.1, 2.6], "900 K": [2.6, 2.6, 2.6, 2.3]}, "highest_power_factor_over_relaxation_time_1e10_W_per_m_K2_s": {"300 K": 11, "600 K": 19, "900 K": 24}, "doping_at_that_power_factor_per_cm3": {"300 K": 3e+20, "600 K": 6e+20, "900 K": 8e+20}, "seebeck_coefficient_at_that_power_factor_microvolt_per_K": {"300 K": 170, "600 K": 174, "900 K": 183}, "gap_of_these_bands_eV": 0.97}, "ground_state": {"method": "r²SCAN", "program": "dft", "energy_above_hull_meV_per_atom": 107, "magnetic_order": "none"}, "notes_on_the_results": {"notes": ["The undoped crystal's own electrons and holes change the coefficient by 10 μV/K or more up to 10¹⁹ per cm³ at 900 K, and the second set's often at heavier doping and lower temperature too. Those values hang on the gap, and on giving electrons and holes the same relaxation time. r²SCAN usually makes a gap too narrow. HSE06 gives these bands a gap of 2.71 eV.", "The bands have a gap of 0.97 eV, against a gap of 1.00 eV without spin–orbit coupling.", "Within 0.3 eV of their top, the valence bands have maxima at the zone-boundary point k = (1, 0, 0) (one valley). Here k is in the reciprocal axes of the conventional cell. Valleys with a barrier of under 15 meV between them count as one.", "The undoped values hang on the gap, and the coefficient above all on the assumption that electrons and holes have the same relaxation time. At 600 K they hold only for a perfect crystal, since a real one's defects can outnumber so few carriers. At 300 K the gap is too wide for the sums to give them.", "The values without an axis are for grains of all orientations side by side. In so low a symmetry the axes are the conductivity's principal ones, which are found anew at each doping and temperature. It can conduct under 5% as well along the third as it does at best, so the coefficient there is of little use, and a few carriers of the other sign can set it.", "The remaining notes are on the crystal's structure and ground state.", "In our tests on compounds of Rh, Ir, Pd, Pt or Au with oxygen or a halogen, so narrow a gap in r²SCAN was typically 45 to 65% narrower than HSE06's, which may itself be too wide."]}, "run_times": {"this_property": ["r²SCAN+SOC single point with band energies, 2 runs (18 atoms, 72 k-points): 53 s (bands at 46 k-points) and 2.2 min (bands at 152 k-points) on 16 vCPUs (Intel Xeon).", "BoltzTraP2, band interpolation and Boltzmann transport (18 atoms, 15 bands, 166 irreducible k-points): 4 s on 4 vCPUs (AMD EPYC).", "BoltzTraP2, band interpolation and search for valleys (18 atoms, 15 bands, 166 irreducible k-points): 2 s on 4 vCPUs (AMD EPYC).", "Together these used 51 vCPU-minutes."]}}